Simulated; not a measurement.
{"formula": "VPd5Cu2", "space_group": "Pbam", "property": "orbital make-up of the electronic states", "method": {"name": "r²SCAN, with Löwdin's projections of the states", "program": "our DFT code", "known_error": "In our tests on 61 crystals, our DFT code and VASP agreed within 0.05 eV on a centre and 1 point on a share nine times in ten, but another choice of orbitals often changes a share by 10 to 60% of itself, and typically moves a centre by 0.1 eV, or by 0.3 for an early metal's d and 0.7 for a metal's p."}, "notes": ["Our DFT code projects the states on free atoms' orbitals, made orthogonal by Löwdin's method, and our own script averages over energy, so counts and shares are approximate.", "A shell's centre is the mean energy of the middle 80% of its filled states, over all its element's atoms, and its marks are the means around their 10% and 90% points. Its count includes its share of the bonds, so a formally empty shell has one too.", "Energies are from the Fermi level, and states are counted down to −12 eV, or −17 for V 3d. A shell may have gaps between its marks, so its centre is a mean and needn't be a level. Weight in a distant band can pull a mark far out, and the centre too.", "Densities of states are of both spins, and are converged to about 5%, except beside narrow peaks and in dips. Those at the Fermi level are averaged over about 0.1 eV, so beside a steep edge they take in its tail.", "The rest of the states lies in shells that aren't named, such as most elements' outer s, or in no orbital, as between the atoms. Most metals' empty p shells aren't projected on, so their neighbours' counts and shares take in part of that weight.", "The remaining notes are on the crystal's structure and ground state.", "r²SCAN can give a metal moments that are too large, or that the real one lacks, and can choose the wrong order."], "values": {"filled_shells": {"V 3d": {"electrons_per_atom": 3.7, "centre_eV": -2.14, "lower_mark_eV": -4.7, "upper_mark_eV": -0.2}, "Pd 4d": {"electrons_per_atom": 9.4, "centre_eV": -3.01, "lower_mark_eV": -4.9, "upper_mark_eV": -1.0}, "Cu 3d": {"electrons_per_atom": 9.7, "centre_eV": -2.47, "lower_mark_eV": -4.1, "upper_mark_eV": -1.2}}, "states_at_the_fermi_level_per_eV_per_atom": 0.58, "mean_states_per_eV_per_atom_in_ranges_from_the_fermi_level": {"−1.5 to 0 eV": 1.25, "−0.3 to 0 eV": 0.67, "0 to 0.3 eV": 0.55, "0 to 1.5 eV": 0.6}, "shares_at_the_fermi_level_percent": {"V 3d": 40, "Pd 4d": 36, "Cu 3d": 6, "the rest": 18}, "states_at_the_fermi_level_per_eV_per_atom_of_its_element": {"V 3d": 1.83, "Pd 4d": 0.34, "Cu 3d": 0.13}}, "structure": {"cell": {"a": 5.351, "b": 10.667, "c": 3.92}, "sites": [["V", "2a", 0, 0, 0], ["Pd", "2c", 0, 0.5, 0], ["Pd", "4g", 0.0325, 0.2405, 0], ["Pd", "4h", 0.2239, 0.8839, 0.5], ["Cu", "4h", 0.2232, 0.6296, 0.5]], "relaxed_in": "r²SCAN", "starting_structure": "a calculated one from the Alexandria database"}, "ground_state": {"method": "r²SCAN", "program": "our DFT code", "energy_above_hull_meV_per_atom": 28, "magnetic_order": "antiferromagnetic"}, "notes_on_the_results": {"notes": ["Within 1.5 eV of the Fermi level the density of states, per eV and atom and averaged over about 0.1 eV, is highest (2.09) at −0.95 eV. Within 1.5 eV of the Fermi level it is lowest (0.53) at +0.10 eV."]}, "run_times": {"this_property": ["Our DFT code, r²SCAN single point with density of states (32 atoms, 140 k-points, 648-point k-mesh for the density of states, spin-polarised): 12 min on 16 vCPUs (Intel Xeon)."]}}